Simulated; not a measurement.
{"material": "amorphous Hf₆₃Zr₃₇ oxide", "nominal_atomic_percent": {"Hf": 21.0, "O": 66.67, "Zr": 12.33}, "how_its_cells_were_made": "The learned potential PET-MAD-S 1.6 cooled 6 melts of about 100 atoms (starting temperature 4200 to 4400 K) at 93 to 98 K/ps, with its pressure corrected to DFT's, to 45% of their starting temperature, and then to 300 K in a few ps. VASP, in r²SCAN+rVV10 without spin, then relaxed each glass's atoms and volume at 0 K. Springs kept the hot anions from pairing. So fast a quench leaves more disorder than a real glass has, and the composition may really crystallise or unmix.", "cells": 6, "density": {"method": "The volume that VASP's r²SCAN+rVV10 gave after the learned potential's quench.", "known_error": "It was 4% from the measured density (root mean square) in 45 oxide glasses and dense films.", "g_per_cm3": 7.98}, "thermal_conductivity": {"method": "Calculated by the harmonic theory of Allen and Feldman, in r²SCAN+rVV10 without spin, by our plane-wave PAW DFT code. That relaxed each cell's atoms again at its volume, to 0.003 eV/Å, and found its force constants by perturbation theory, at 500 eV and Γ. They were interpolated to 4×4×4 wavevectors, with the long-ranged forces of the Born charges. A mode's diffusivity sums its couplings to the others by the heat flux, and we gave that sum's delta function a Gaussian's standard deviation of 1.1 to 1.2 meV, which is four spacings of the lower half of the modes. The modes have Bose–Einstein statistics, and the structure is frozen at every temperature. Anharmonicity, the long free paths of sound waves, any electrons' heat and a film's interfaces are left out.", "known_error": "It usually reads low, and it failed its check on films. For about 55 bulk oxide glasses at room temperature, it gave a median 0.8 of the measured value, and 0.65 to 1.1 for eight in ten. About a quarter of those were measured as diffusivities, which we multiplied by our own heat capacities. For 19 oxide and nitride films the median was 0.8 too, but that range was 0.5 to 1.6, and it predicted the changes between one laboratory's films no better than assuming none. In–Zn and In–Ga–Zn oxides read 0.45 to 0.75, and no oxide of Hf or Zr could be checked. Other temperatures are nearly unchecked, and the cold values can be much lower still, as Si₃N₄'s was at 100 K.", "numerical_tests": "In tests on three to fourteen oxide cells each, other k-points, a higher cutoff or HSE06 moved the value at 300 K by under 2%. Twice the atoms moved Al₂O₃'s by 2%, and SiO₂'s by −1 ± 8%. VASP's force constants, with our own sum, agreed within 3% in two cells.", "cautions": ["Some of these results are doubtful; see the notes after them."], "at_300_k_w_per_m_k": 0.91, "its_standard_error_over_the_cells": 0.02, "by_cell_at_300_k_w_per_m_k": {"1": 0.885, "2": 0.984, "3": 0.88, "4": 0.914, "5": 0.895, "6": 0.9}, "thermal_diffusivity_at_300_k_mm2_per_s": 0.358, "by_temperature_w_per_m_k": {"100 K": 0.433, "150 K": 0.611, "200 K": 0.745, "250 K": 0.841, "300 K": 0.91, "400 K": 0.995, "500 K": 1.04, "600 K": 1.07}, "notes_on_the_results": {"cautions": ["In cell 1, some interpolated modes away from Γ are imaginary, and are left out."]}}, "minimum_thermal_conductivity": {"method": "Cahill and Pohl's formula, for comparison, with the speeds of sound from Voigt's averages of VASP's r²SCAN+rVV10 elastic constants. For those a learned potential proposed how the ions follow a strain.", "known_error": "For about 75 oxides and nitrides, the value at 300 K was a median 1.0 times the measured one, and 0.7 to 1.6 for eight in ten. Such cells' Young's moduli average about a fifth under the measured ones, so the speeds are probably a tenth low.", "longitudinal_and_transverse_speeds_km_per_s": [5.24, 2.7], "at_300_k_w_per_m_k": 0.98, "at_high_temperature_w_per_m_k": 1.1}, "thermodynamics": {"method": "Our harmonic sums over the same r²SCAN+rVV10 modes of our DFT code, at constant volume.", "known_error": "They weren't checked against measurements. They leave out anharmonicity, expansion, the glass transition and the configurational entropy.", "heat_capacity_j_per_g_k": {"100 K": 0.13, "150 K": 0.197, "200 K": 0.25, "250 K": 0.29, "300 K": 0.319, "400 K": 0.355, "500 K": 0.375, "600 K": 0.388}, "vibrational_entropy_at_300_k_j_per_k_and_mole_of_atoms": 19.7, "zero_point_energy_mev_per_atom": 67.7}, "vibrations": {"method": "Our sums over the same harmonic r²SCAN+rVV10 modes and Allen–Feldman diffusivities of our DFT code, with the cells pooled. A participation ratio is 1 where all atoms share a mode's energy equally.", "known_error": "They weren't checked against measurements. In four cells of various glasses, VASP's wavenumbers agreed within about 5 cm⁻¹ (root mean square). So small a cell describes the lowest band poorly, and overstates a localised mode's participation ratio.", "columns": ["per cent of the modes", "their mean diffusivity in mm²/s", "per cent of the conductivity at 300 K", "their mean participation ratio at Γ", "per cent of the infrared intensity at Γ, by the Born charges of every cell"], "by_wavenumber_per_cm": {"0 to 50": [1.4, 0.998, 5.0, 0.18, 0.1], "50 to 100": [7.4, 0.5, 13.4, 0.23, 0.6], "100 to 150": [9.6, 0.415, 14.2, 0.27, 1.4], "150 to 200": [8.9, 0.379, 11.7, 0.34, 3.3], "200 to 250": [8.5, 0.314, 8.9, 0.37, 7.1], "250 to 300": [8.2, 0.291, 7.6, 0.38, 11.0], "300 to 350": [7.1, 0.307, 6.6, 0.38, 18.2], "350 to 400": [7.1, 0.333, 6.7, 0.37, 13.9], "400 to 450": [7.2, 0.347, 6.6, 0.36, 12.7], "450 to 500": [7.4, 0.32, 5.8, 0.34, 11.3], "500 to 550": [6.6, 0.293, 4.3, 0.31, 6.8], "550 to 600": [5.8, 0.28, 3.3, 0.3, 5.8], "600 to 650": [3.7, 0.287, 2.0, 0.28, 2.2], "650 to 700": [3.3, 0.315, 1.7, 0.29, 1.3], "700 to 750": [3.5, 0.278, 1.4, 0.25, 1.7], "750 to 800": [2.8, 0.176, 0.6, 0.16, 1.3], "800 to 850": [1.3, 0.082, 0.1, 0.07, 0.7], "850 to 900": [0.2, 0.123, 0.0, 0.02, 0.5]}}, "dielectric_response": {"method": "Perturbation theory in r²SCAN+rVV10 by our DFT code, on a shifted 2×2×2 mesh, with the ions' part from the harmonic modes at Γ. One soft mode can dominate that part in a cell, so these are medians over every cell.", "known_error": "These weren't themselves checked against measurements. In 356 oxide cells both constants were a median 2% above those of a method in VASP, whose static constant erred by about 25% against measured oxides. That one was 1.6 to 1.8 times too high for five of nine films with much La or Zr, and only 0.4 to 0.6 of the four highest measured constants, those of Nb₂O₅, SrTa₂O₆, LaLuO₃ and a bismuth borate.", "electronic_dielectric_constant": 4.52, "static_dielectric_constant": 21.6, "mean_born_charges_e": {"Hf": 5.05, "O": -2.54, "Zr": 5.16}}, "run_times": ["r²SCAN+rVV10 relaxation, perturbation theory with a field and Allen–Feldman sums in our DFT code, 6 runs (99 to 102 atoms): 726 to 850 s each on 16 vCPUs (AMD EPYC)."]}